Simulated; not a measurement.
{"formula": "NaBaNbSe4", "space_group": "P2_1/m", "property": "orbital make-up of the electronic states", "method": {"name": "r²SCAN+rVV10, with Löwdin's projections of the states", "program": "our DFT code", "known_error": "In our tests on 61 crystals, our DFT code and VASP agreed within 0.05 eV on a centre and 1 point on a share nine times in ten, but another choice of orbitals often changes a share by 10 to 60% of itself, and typically moves a centre by 0.1 eV, or by 0.3 for an early metal's d and 0.7 for a metal's p."}, "notes": ["Our DFT code projects the states on free atoms' orbitals, made orthogonal by Löwdin's method, and our own script averages over energy, so counts and shares are approximate.", "A shell's centre is the mean energy of the middle 80% of its filled states, over all its element's atoms, and its marks are the means around their 10% and 90% points. Its count includes its share of the bonds, so a formally empty shell has one too.", "Energies are from the valence-band top, and states are counted down to −17 eV. A shell may have gaps between its marks, so its centre is a mean and needn't be a level. Weight in a distant band can pull a mark far out, and the centre too.", "The shares of the highest filled and the lowest empty state are means over any states that are degenerate with them. Those within 0.3 eV can differ, since a flatter band nearby can outweigh that state.", "The rest of the states lies in shells that aren't named, such as most elements' outer s, or in no orbital, as between the atoms. Most metals' empty p shells aren't projected on, so their neighbours' counts and shares take in part of that weight.", "The empty d shell of Ba is projected on for the shares, and not for the counts.", "The d shell of Ba is wide enough to take in part of the neighbours' states, so its weight in the filled states can be too high.", "These states are calculated without spin–orbit coupling, which would split Ba 5p and Se 4p.", "The remaining notes are on the crystal's structure and ground state.", "The gap in r²SCAN+rVV10 is typically 20 to 30% too narrow, by our tests."], "values": {"filled_shells": {"Ba 5p": {"electrons_per_atom": 6.0, "centre_eV": -12.57, "lower_mark_eV": -13.0, "upper_mark_eV": -11.5}, "Nb 4d": {"electrons_per_atom": 4.0, "centre_eV": null, "lower_mark_eV": null, "upper_mark_eV": -1.5}, "Se 4p": {"electrons_per_atom": 4.8, "centre_eV": -1.77, "lower_mark_eV": -3.0, "upper_mark_eV": -0.5}}, "shares_within_0.3_eV_of_the_valence_band_top_percent": {"Se 4p": 94, "Ba 5d": 2, "Nb 4d": 2, "the rest": 2}, "shares_within_0.3_eV_of_the_conduction_band_bottom_percent": {"Nb 4d": 64, "Se 4p": 20, "Ba 5d": 8, "the rest": 8}, "shares_of_the_highest_filled_state_percent": {"Se 4p": 98, "Nb 4d": 1, "the rest": 1}, "shares_of_the_lowest_empty_state_percent": {"Nb 4d": 69, "Se 4p": 14, "Ba 5d": 10, "the rest": 7}}, "structure": {"cell": {"a": 7.041, "b": 7.104, "c": 8.801, "beta": 107.75}, "sites": [["Na", "2e", 0.232, 0.25, 0.0526], ["Ba", "2e", 0.2585, 0.25, 0.5643], ["Nb", "2e", 0.7769, 0.25, 0.1854], ["Se", "2e", 0.5855, 0.25, 0.3711], ["Se", "2e", 0.5856, 0.25, 0.9128], ["Se", "4f", -0.0047, 0.0102, 0.7558]], "relaxed_in": "r²SCAN+rVV10", "starting_structure": "a calculated one from the Alexandria database"}, "ground_state": {"method": "r²SCAN+rVV10", "program": "our DFT code", "energy_above_hull_meV_per_atom": 17, "magnetic_order": "none"}, "notes_on_the_results": {"notes": ["Part of Nb 4d lies far down, among the s bands, which pull its lower mark down to −7.0 eV, and can pull its centre too, which comes out at −2.44 eV, so neither is given as a value.", "The highest energy at which Ba 5p holds most of the states is −12.46 eV, with no empty range between that and the next filled states."]}, "run_times": {"this_property": ["Our DFT code, r²SCAN+rVV10 single point with density of states, 2 runs (14 atoms, 48 k-points, 504-point k-mesh for the density of states): 80 to 84 s each on 16 vCPUs (Intel Xeon).", "Of these, the runs added for the analysis of the shells (methods run: r²SCAN+rVV10) used 21 vCPU-minutes.", "Of these, the runs added for the analysis of the band edges (methods run: r²SCAN+rVV10) used 22 vCPU-minutes.", "A calculation may also rest on runs that weren't added for it."]}}